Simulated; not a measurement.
{"formula": "La4Bi2S9", "space_group": "Pnma", "property": "point defect", "of": {"defect": "Bi on S's site", "site": ["S", "4c", 0.4396, 0.25, 0.2115]}, "method": {"name": "DD-RSH-CAM supercell at one k-point, with the atoms held where r²SCAN+rVV10 left them after a search in PBEsol, and corrected for its size", "program": "VASP 6.6.1, with our DFT code for the band gap and the permittivities, and pydefect 0.10.1 for the correction"}, "notes": ["The exact exchange is cut off at 10.2 Å, the radius of a sphere of the supercell's volume, but the nearest images lie only 12.1 Å apart. A bond's or an ion's electrons spread over an Å or two, so they partly exchange with their own copies, which lowers the valence band, and can put a level in DD-RSH-CAM too high in the gap by perhaps 0.2 eV."], "caution": "Some of these results are doubtful; see the notes after them.", "structure": {"cell": {"a": 28.467, "b": 4.025, "c": 12.907}, "sites": [["La", "4c", 0.0509, 0.25, 0.2444], ["La", "4c", 0.1866, 0.25, 0.1124], ["La", "4c", 0.3075, 0.25, 0.9319], ["La", "4c", 0.3206, 0.25, 0.2674], ["Bi", "4c", 0.0606, 0.25, 0.5742], ["Bi", "4c", 0.4344, 0.25, 0.4445], ["S", "4c", 0.1341, 0.25, 0.9013], ["S", "4c", 0.1453, 0.25, 0.322], ["S", "4c", 0.1574, 0.25, 0.598], ["S", "4c", 0.2558, 0.25, 0.7358], ["S", "4c", 0.2687, 0.25, 0.469], ["S", "4c", 0.3881, 0.25, 0.6286], ["S", "4c", 0.4396, 0.25, 0.2115], ["S", "4c", 0.4602, 0.25, 0.9049], ["S", "4c", 0.4987, 0.25, 0.6119]], "relaxed_in": "r²SCAN+rVV10", "starting_structure": "a calculated one from the Materials Project"}, "values": {"stable_charges": null, "transition_levels": null}, "ground_state": {"method": "r²SCAN+rVV10", "program": "our DFT code", "energy_above_hull_meV_per_atom": 13, "magnetic_order": "none"}, "notes_on_the_results": {"notes": ["Charges from +3 to −1 were calculated, in a supercell of 180 atoms whose images lie 12.1 Å apart. There, at one mean-value k-point, away from Γ, VASP relaxed 17 defect structures with PBEsol, and then, with r²SCAN+rVV10, the best at each charge that the defect held. A relaxation stops, often at its first step in the second functional, once it is predicted to gain under 4 meV more in the first or 8 meV in the second, and that gain is counted. One that runs out of steps may have up to 50 meV left. The size correction (after Kumagai and Oba) uses a static permittivity of 23 to 30 by axis. Of three sites it is on the one that is lowest at a charge of −1, by 0.43 and 0.63 eV in PBEsol. Its other charges were started only there, and on another site its levels may differ. Of the nine sites that S has, only three were calculated.", "VASP then ran DD-RSH-CAM on five of the defect's structures and on the perfect cell, with the atoms held. Those are the states that were stable in r²SCAN or might become so, and the hybrid hasn't tested any other charge. The valence-band top is the perfect cell's highest level, moved by r²SCAN's step from its k-point to the true top, and the gap of 1.8 eV is DD-RSH-CAM's by our DFT code. These values leave out spin–orbit coupling, which narrows the ground state's gap by 0.03 eV. DD-RSH-CAM's share of exact exchange falls from 100% at short range to 12% at long range, which is the inverse of the crystal's electronic permittivity, and is half way between at 0.4 Å.", "Its levels in DD-RSH-CAM aren't settled, since the exact exchange reaches too far for a supercell of this shape.", "Counting from the valence-band top, the study from r²SCAN+rVV10's energies, in HSE06's gap of 1.7 eV, has (+3/+1) at 0.62 eV; (+1/−1) at 1.09 eV. That puts (+3/+1) 1.09 eV and (+1/−1) 0.62 eV below HSE06's conduction-band bottom.", "These further numbers aren't settled. By DD-RSH-CAM's own states, at +3, +2, +1, 0 and −1, (+3/+1) lies 0.72 eV above the valence-band top, and (+1/−1) lies 0.57 eV below the conduction-band bottom.", "The remaining notes are on the crystal's structure and ground state.", "Spin–orbit coupling narrows the gap in r²SCAN+rVV10 little, if at all. In our tests on such compounds of Pb, Bi or Po, that gap was typically 20 to 30% narrower than HSE06's, which may itself be too wide."], "on_the_method": {"known_error": "This sort of defect wasn't checked systematically, but donors' levels deeper than 0.1 eV were 0.4 eV from measured ones on average, and anion vacancies' 0.2 eV."}}, "run_times": {"this_property": ["Our DFT code, r²SCAN DFPT permittivity and Born charges with their ground state (60 atoms, 16 k-points, further k-points of its own for the field's response): 2.7 min on 16 vCPUs (AMD EPYC).", "Our DFT code, RPA@r²SCAN dielectric matrix at one q-point with its ground state (60 atoms, 2 k-points, 6,170 empty bands, 100 eV screening cutoff): 38 min on 16 vCPUs (AMD EPYC).", "Our DFT code, DD-RSH-CAM single point (60 atoms, 6 k-points): 15 min on 32 vCPUs (Intel Xeon).", "Our DFT code, r²SCAN single point, 2 runs (60 atoms): 23 s (10 k-points) and 47 s (28 k-points) on 16 vCPUs (AMD EPYC).", "Our DFT code, r²SCAN single point with band energies, 2 runs (60 atoms, 10 k-points): 35 s (bands at 9 k-points) and 99 s (bands at 40 k-points) on 16 vCPUs (AMD EPYC).", "Our DFT code, HSE06 single point (60 atoms, 6 k-points): 12 min on 32 vCPUs (AMD EPYC).", "Our DFT code, r²SCAN single point with band energies (60 atoms, 21 k-points, bands at 4 k-points): 21 s on 16 vCPUs (AMD EPYC).", "Our DFT code, r²SCAN DFPT Γ-point phonons, permittivity and Born charges with their ground state (60 atoms, 16 k-points, further k-points of its own for the field's response): 15 min on 16 vCPUs (AMD EPYC).", "pydefect, finite-size charge corrections, 28 runs: 2 to 9 s each on 4 vCPUs, summing to 1.8 min.", "Its runs, timed or not, include those on the perfect crystal, and the semilocal search for the defect's structures."]}}